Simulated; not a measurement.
{"material": "ZrO2 with Ti on 6.25% of the cation sites, as a (001) film at -2% biaxial strain", "series": ["Fluorite oxides with 2 Ti on cation sites, in a cell of 32 formula units, as a (001) film at -2% strain: the host changes", "ZrO2 with 2 X on cation sites, in a cell of 32 formula units, as a (001) film at -2% strain: the element X changes", "ZrO2 with 2 Ti on cation sites, in a cell of 32 formula units, as a (001) film: the strain changes", "ZrO2 with n Ti on cation sites, in a cell of 32 formula units, as a (001) film at -2% strain: the number n changes"], "method": "Plane-wave PAW DFT in our DFT code, with static nuclei, in a neutral periodic cell of 32 formula units, Zr30Ti2O64. Structures were searched with the learned potential PET-MAD, which also proposed the steps, and relaxed on r²SCAN+rVV10's forces at the k-point (¼, ¼, ¼). Values in r²SCAN, PBEsol and LDA are each relaxed again in that functional, on its own lattice, and HSE06's are single points on the r²SCAN+rVV10 structures. Energies, gaps and charges are taken on four k-points that include Γ, after a search for lower electronic states, which also tries spin in the main method, and in the others if the gap is narrow. A gap is between the last filled and the first empty level there, a defect's included. The smooth cutoff is centred at 570 eV, or 510 eV in HSE06. The film is a bulk cell with no surfaces, whose plane is held at this strain from the same composition's stress-free polar phase (positive is tensile). It can stretch and shear out of that plane. The polar phase's long axis is a, its polar and spacer layers alternate along b, and its polar axis is c. Space groups are those of the pure oxides. The starting state was tested for a plateau by relaxing its atoms further, towards 0.001 eV/Å, and then its cell if they moved, and any fall of over 0.5 meV per formula unit was kept. The reversed states and any minimum on a route weren't tested so. The cations are in one fixed quasi-random arrangement. Coordinations are Hoppe's effective ones, with their weighted bond lengths. The dopants' and vacancies' sites aren't searched again in the reversed state, so it can differ in energy. Uniform reversal is a climbing elastic band on which the rows of anions along c are held in step, as is the ions' net shift along a and b. The atoms are otherwise free. A barrier is its top over the starting state. That top wasn't tested for a second unstable direction, so a lower way may lie beside it. The polarisation is half the charge that a reversal moves along c, by Berry phases. Those phases, and the images' and the reversed state's energies, are at (¼, ¼, ¼). The steepest slope is the field along c at which the band's own path would run downhill throughout. Nothing is relaxed in a field, so it only estimates the intrinsic coercive field. Real films switch by nuclei and moving walls, at lower fields. The free path holds no atoms, and its barrier depends on the cell's size. It was searched with PET-MAD, on which its way between the saddles rests. The other methods have only the saddle that is highest in the main one.", "known_errors": ["The checks against measurements give mean differences, for r²SCAN+rVV10 unless another method is named. Our marks were set beforehand. A value's is in brackets, and changes between compositions or stresses have to be within 50% of their size, with 80% going the right way.", "The polarisation by the tetragonal route, against spontaneous ones inferred from Y-doped HfO2 films: 12% off on 3 values (mark 20%). This met our marks.", "That polarisation, against √3 times the remanent one of (111) HfO2 films with Ce, Y or Zr: 2.1 times as large on 5 values (mark 20%); the changes are 46% off; 2 of 2 go the right way. This missed our marks. A remanent value counts only the part of a film that is polar and switches.", "The steepest slope of a uniform reversal's energy against its polarisation, on the route where it's least, against the coercive fields along c of (111) HfO2 films with Ce, Y or Zr: 7.7 times as large on 5 values (mark 50%). This missed our marks. Films switch by nuclei and moving walls.", "Barriers have no measured values. Other dopants weren't checked, nor the effects of vacancies or strain.", "VASP's r²SCAN+rVV10 differs by 4% on 22 barriers (of 74 meV per formula unit on average).", "In undoped crystals, on 24 barriers (of 106 meV per formula unit on average), the differences from the RPA are 5% for r²SCAN+rVV10, 7% for r²SCAN, 5% for PBEsol, 9% for LDA and 12% for HSE06.", "The free path is searched twice, the second time harder, and the lower sound one is kept. ", "Our DFT code warns that the Berry phases' mesh is coarse, but 2×2×4 k-points changed 15 polarisations by 0.3% at most.", "Another quasi-random arrangement of the dopants changed 48 uniform barriers by 11% on average, and 37 meV per formula unit at most."], "doubts": ["Some of these results are doubtful; see the notes after them."], "starting_state": {"r²SCAN+rVV10": {"a_b_c_A": [5.159, 4.94, 5.132], "angles_deg": [90.2, 90.0, 90.0], "volume_per_cation_site_A3": 32.69, "by_element": {"Ti": {"coordination": 6.3, "bond_A": 2.019, "bader_charge_e": 2.35}, "Zr": {"coordination": 6.8, "bond_A": 2.129, "bader_charge_e": 2.69}, "O": {"coordination": 3.4, "bond_A": 2.118, "bader_charge_e": -1.33}}, "mean_anion_shifts_from_fluorite_A": {"tetragonal_along_a": 0.348, "polar_along_c": 0.305, "antipolar_along_c": 0.302}, "mean_stress_in_the_plane_GPa": -9.4}, "gap_eV": {"r²SCAN+rVV10": 3.46, "HSE06": 4.73}}, "uniform_reversal": {"by the tetragonal structure": {"motion": "The threefold oxygens go back through their fluorite sites, and the same layers end polar.", "barrier_meV_per_formula_unit": {"r²SCAN+rVV10": 46.6, "r²SCAN": 44.5, "PBEsol": 44.2, "LDA": 41.8, "HSE06": 40.8}, "polarisation_uC_per_cm2": {"r²SCAN+rVV10": 61.4, "r²SCAN": 59.3, "PBEsol": 62.0, "LDA": 63.2}, "steepest_slope_as_a_field_there_and_back_MV_per_cm": {"r²SCAN+rVV10": [10.1, 11.5], "r²SCAN": [9.1, 10.9], "PBEsol": [9.9, 11.0], "LDA": [10.4, 11.3]}, "reversed_state's_energy_meV_per_formula_unit": {"r²SCAN+rVV10": 2.6, "r²SCAN": 2.7, "PBEsol": 2.5, "LDA": 2.6}, "r²SCAN+rVV10": {"tetragonal_minimum": "yes", "anions'_mean_travel_against_the_cations_A": 0.612, "effective_charge_of_an_anion_over_that_travel_e": -2.05, "images": {"charge_switched_uC_per_cm2": [0.0, 8.2, 16.4, 24.3, 30.7, 45.7, 61.2, 74.7, 86.0, 93.3, 105.6, 114.4, 122.8], "energy_meV_per_formula_unit": [0.0, 7.8, 24.2, 37.2, 40.5, 27.3, 15.2, 26.1, 42.3, 46.8, 31.9, 11.6, 2.6], "largest_force_left_eV_per_A": 0.04}}, "top": {"r²SCAN+rVV10": {"a_b_c_A": [5.159, 4.94, 5.146], "angles_deg": [89.5, 90.0, 90.0], "volume_per_cation_site_A3": 32.78, "by_element": {"Ti": {"coordination": 5.1, "bond_A": 1.951, "bader_charge_e": 2.35}, "Zr": {"coordination": 6.5, "bond_A": 2.122, "bader_charge_e": 2.69}, "O": {"coordination": 3.2, "bond_A": 2.109, "bader_charge_e": -1.33}}, "mean_anion_shifts_from_fluorite_A": {"tetragonal_along_a": 0.299, "polar_along_c": -0.152, "antipolar_along_c": -0.115}, "mean_stress_in_the_plane_GPa": -10.4}, "gap_eV": {"r²SCAN+rVV10": 3.56, "HSE06": 4.83}}}, "with the layers changing roles": {"motion": "The spacer layers turn polar as the polar ones turn into spacers. Halfway is the Pbcn structure, or the tetragonal one where the antipolar shift vanishes.", "barrier_meV_per_formula_unit": {"r²SCAN+rVV10": 46.7, "r²SCAN": 44.7, "PBEsol": 44.2, "LDA": 39.8, "HSE06": 42.0}, "polarisation_uC_per_cm2": {"r²SCAN+rVV10": 61.3, "r²SCAN": 59.1, "PBEsol": 61.9, "LDA": 63.1}, "steepest_slope_as_a_field_there_and_back_MV_per_cm": {"r²SCAN+rVV10": [11.7, 11.7], "r²SCAN": [11.1, 11.2], "PBEsol": [11.7, 11.7], "LDA": [11.1, 11.1]}, "reversed_state's_energy_meV_per_formula_unit": {"r²SCAN+rVV10": 0.0, "r²SCAN": 0.0, "PBEsol": 0.0, "LDA": 0.0}, "antipolar_shift_near_halfway_A": {"r²SCAN+rVV10": 0.01, "r²SCAN": 0.01, "PBEsol": 0.01, "LDA": 0.01}, "r²SCAN+rVV10": {"anions'_mean_travel_against_the_cations_A": 0.611, "effective_charge_of_an_anion_over_that_travel_e": -2.05, "images": {"charge_switched_uC_per_cm2": [0.0, 9.9, 18.2, 25.2, 31.2, 44.5, 61.8, 78.5, 91.4, 97.5, 104.5, 112.7, 122.5], "energy_meV_per_formula_unit": [0.0, 11.7, 31.1, 43.3, 46.7, 37.7, 28.1, 38.1, 46.7, 43.1, 30.6, 11.6, 0.0], "largest_force_left_eV_per_A": 0.03}}, "top": {"r²SCAN+rVV10": {"a_b_c_A": [5.159, 4.94, 5.139], "angles_deg": [90.4, 90.0, 90.0], "volume_per_cation_site_A3": 32.74, "by_element": {"Ti": {"coordination": 5.5, "bond_A": 1.98, "bader_charge_e": 2.36}, "Zr": {"coordination": 6.5, "bond_A": 2.122, "bader_charge_e": 2.69}, "O": {"coordination": 3.2, "bond_A": 2.111, "bader_charge_e": -1.33}}, "mean_anion_shifts_from_fluorite_A": {"tetragonal_along_a": 0.296, "polar_along_c": -0.14, "antipolar_along_c": 0.107}, "mean_stress_in_the_plane_GPa": -10.3}, "gap_eV": {"r²SCAN+rVV10": 3.51, "HSE06": 4.79}}}, "across the cation planes": {"motion": "The threefold oxygens go on through a plane of cations, by the Pbcm structure. That moves charge the opposite way to the other two routes.", "barrier_meV_per_formula_unit": {"r²SCAN+rVV10": 102.0, "r²SCAN": 113.0, "PBEsol": 103.8, "HSE06": 129.9}, "polarisation_uC_per_cm2": {"r²SCAN+rVV10": 64.5, "r²SCAN": 65.8, "PBEsol": 64.5, "LDA": 65.3}, "steepest_slope_as_a_field_there_and_back_MV_per_cm": {"r²SCAN+rVV10": [13.0, 12.9], "r²SCAN": [13.5, 13.5], "PBEsol": [14.5, 14.2]}, "reversed_state's_energy_meV_per_formula_unit": {"r²SCAN+rVV10": 0.1, "r²SCAN": 0.1, "PBEsol": 0.2, "LDA": 0.2}, "no_field": "In LDA the band takes another way, or is too irregular for one.", "r²SCAN+rVV10": {"anions'_mean_travel_against_the_cations_A": 0.672, "effective_charge_of_an_anion_over_that_travel_e": -1.96, "images": {"charge_switched_uC_per_cm2": [0.0, 8.8, 19.2, 31.4, 46.1, 64.0, 82.1, 97.2, 109.7, 120.1, 129.0], "energy_meV_per_formula_unit": [0.0, 7.9, 31.3, 63.3, 92.4, 102.0, 92.6, 64.0, 31.4, 8.0, 0.1], "largest_force_left_eV_per_A": 0.06}}, "top": {"r²SCAN+rVV10": {"a_b_c_A": [5.159, 4.94, 5.084], "volume_per_cation_site_A3": 32.39, "by_element": {"Ti": {"coordination": 5.6, "bond_A": 1.971, "bader_charge_e": 2.33}, "Zr": {"coordination": 6.3, "bond_A": 2.121, "bader_charge_e": 2.67}, "O": {"coordination": 3.1, "bond_A": 2.097, "bader_charge_e": -1.33}}, "mean_anion_shifts_from_fluorite_A": {"tetragonal_along_a": 0.381, "polar_along_c": 0.633, "antipolar_along_c": 0.633}, "mean_stress_in_the_plane_GPa": -5.5}, "gap_eV": {"r²SCAN+rVV10": 3.54, "HSE06": 4.79}}}}, "easiest_uniform_route": {"r²SCAN+rVV10": "by the tetragonal structure or with the layers changing roles (within 2 meV)", "r²SCAN": "by the tetragonal structure or with the layers changing roles (within 2 meV)", "PBEsol": "by the tetragonal structure or with the layers changing roles (within 2 meV)", "HSE06": "by the tetragonal structure or with the layers changing roles (within 2 meV)"}, "lowest_free_path_found": {"search": "PET-MAD relaxed 14 paths, towards 3 reversed states. The one that was kept, by its r²SCAN+rVV10 top, began as the route across the cation planes, taken by single rows of oxygen. It has 6 high summits in PET-MAD, of which r²SCAN+rVV10 refined 1.", "barrier_meV_per_formula_unit": {"r²SCAN+rVV10": 26.1, "r²SCAN": 27.9, "PBEsol": 25.6, "LDA": 27.2, "HSE06": 31.5}, "PET-MAD": {"deepest_well_on_the_way_under_both_polar_states_meV_per_formula_unit": 43}, "r²SCAN+rVV10": {"barrier_eV_per_cell": 0.84, "barrier_over_the_lowest_uniform_one": 0.56, "rows_of_oxygen_at_the_top": {"under a fifth of the way": 0, "on their way": 1, "over four fifths of the way": 7}}, "top": {"r²SCAN+rVV10": {"a_b_c_A": [5.159, 4.94, 5.132], "angles_deg": [91.0, 89.9, 90.0], "volume_per_cation_site_A3": 32.69, "by_element": {"Ti": {"coordination": 6.3, "bond_A": 2.019, "bader_charge_e": 2.35}, "Zr": {"coordination": 6.6, "bond_A": 2.126, "bader_charge_e": 2.68}, "O": {"coordination": 3.3, "bond_A": 2.113, "bader_charge_e": -1.33}}, "mean_anion_shifts_from_fluorite_A": {"tetragonal_along_a": 0.306, "polar_along_c": 0.901, "antipolar_along_c": 0.9}, "mean_stress_in_the_plane_GPa": -8.5}, "gap_eV": {"r²SCAN+rVV10": 3.48, "HSE06": 4.75}}}, "changes": {"from": "ZrO2 with Ti on 6.25% of the cation sites, as a (001) film at 0% biaxial strain", "the barrier to uniform reversal by the tetragonal structure, in meV per formula unit": {"r²SCAN+rVV10": 5.4, "r²SCAN": 5.5, "PBEsol": 2.7, "LDA": 0.8, "HSE06": 2.7, "methods_agree_on_the_sign": "too close to tell"}, "the barrier to uniform reversal with the layers changing roles, in meV per formula unit": {"r²SCAN+rVV10": 9.9, "r²SCAN": 12.5, "PBEsol": 6.4, "LDA": 0.4, "HSE06": 9.1, "methods_agree_on_the_sign": "too close to tell"}, "the barrier to uniform reversal across the cation planes, in meV per formula unit": {"r²SCAN+rVV10": -18.7, "r²SCAN": -23.2, "PBEsol": -21.0, "HSE06": -25.7, "methods_agree_on_the_sign": "yes among these, but there is no value in LDA"}, "the barrier on the lowest free path found, in meV per formula unit": {"r²SCAN+rVV10": -2.1, "r²SCAN": 2.5, "PBEsol": -3.8, "LDA": -3.3, "HSE06": 8.5, "methods_agree_on_the_sign": "no", "note": "The two paths lead to different reversed states, by different routes, which the methods can rank differently."}, "the polarisation that reverses by the tetragonal structure, in μC/cm²": {"r²SCAN+rVV10": 8.8, "r²SCAN": 10.3, "PBEsol": 8.3, "LDA": 6.4, "methods_agree_on_the_sign": "yes"}, "the polarisation that reverses across the cation planes, in μC/cm²": {"r²SCAN+rVV10": -4.0, "r²SCAN": -5.6, "PBEsol": -3.4, "LDA": -1.4, "methods_agree_on_the_sign": "yes"}}, "r²SCAN+rVV10_structure_at_the_top_by_the_tetragonal_structure": {"cell_A": [[10.318, 0.0, 0.0], [0.0, 9.879, 0.0], [0.005, 0.092, 10.291]], "fractional_positions": {"Ti": "0.9905 0.0000 0.0340; 0.2606 0.5015 0.2815", "Zr": "0.9939 0.0052 0.5276; 0.0051 0.2465 0.2731; 0.0095 0.2399 0.7831; 0.9896 0.5035 0.0300; 0.9912 0.5055 0.5306; 0.0065 0.7467 0.2800; 0.0095 0.7494 0.7811; 0.2597 0.0076 0.2805; 0.2594 0.0014 0.7798; 0.2409 0.2451 0.0326; 0.2427 0.2500 0.5292; 0.2567 0.5034 0.7809; 0.2424 0.7415 0.0313; 0.2415 0.7454 0.5255; 0.4899 0.0060 0.0301; 0.4909 0.0041 0.5300; 0.5073 0.2487 0.2810; 0.5057 0.2472 0.7801; 0.4914 0.5060 0.0296; 0.4919 0.5030 0.5282; 0.5064 0.7449 0.2781; 0.5092 0.7451 0.7773; 0.7569 0.0025 0.2777; 0.7596 0.0058 0.7799; 0.7416 0.2447 0.0265; 0.7423 0.2452 0.5288; 0.7587 0.5044 0.2806; 0.7603 0.5061 0.7793; 0.7437 0.7475 0.0305; 0.7440 0.7489 0.5303", "O": "0.1417 0.1131 0.1568; 0.1074 0.1257 0.4058; 0.1440 0.1168 0.6565; 0.1015 0.1030 0.9134; 0.0826 0.3519 0.1178; 0.1670 0.3709 0.3687; 0.0866 0.3575 0.6254; 0.1644 0.3493 0.8731; 0.1479 0.6107 0.1643; 0.1037 0.6230 0.4086; 0.1433 0.6162 0.6557; 0.1083 0.6109 0.9074; 0.0810 0.8592 0.1148; 0.1576 0.8651 0.3750; 0.0888 0.8591 0.6251; 0.1731 0.8456 0.8676; 0.3924 0.1401 0.1507; 0.3576 0.1356 0.4016; 0.3928 0.1372 0.6497; 0.3544 0.1341 0.9015; 0.3293 0.3980 0.1416; 0.4088 0.3897 0.3839; 0.3385 0.3907 0.6357; 0.4093 0.3869 0.8891; 0.3952 0.6417 0.1428; 0.3498 0.6299 0.3892; 0.3933 0.6383 0.6432; 0.3582 0.6358 0.8961; 0.3335 0.8944 0.1284; 0.4096 0.8860 0.3829; 0.3374 0.8920 0.6283; 0.4199 0.8931 0.8777; 0.6432 0.1162 0.1520; 0.6064 0.1155 0.4022; 0.6430 0.1145 0.6528; 0.6062 0.1150 0.9026; 0.5844 0.3584 0.1270; 0.6609 0.3603 0.3787; 0.5855 0.3567 0.6266; 0.6621 0.3591 0.8762; 0.6438 0.6152 0.1524; 0.6053 0.6160 0.4019; 0.6436 0.6152 0.6515; 0.6082 0.6145 0.9020; 0.5883 0.8606 0.1284; 0.6607 0.8592 0.3783; 0.5899 0.8595 0.6274; 0.6688 0.8563 0.8760; 0.8979 0.1284 0.1399; 0.8558 0.1378 0.3925; 0.8940 0.1372 0.6448; 0.8554 0.1414 0.8935; 0.8365 0.3853 0.1339; 0.9155 0.3926 0.3786; 0.8335 0.3938 0.6269; 0.9146 0.3938 0.8776; 0.8937 0.6336 0.1513; 0.8553 0.6369 0.3999; 0.8942 0.6365 0.6517; 0.8588 0.6397 0.9005; 0.8409 0.8889 0.1338; 0.9089 0.8891 0.3860; 0.8426 0.8881 0.6389; 0.9227 0.8986 0.8914"}}, "notes_on_the_results": {"doubts": ["In LDA the band across the cation planes settled on another way than in r²SCAN+rVV10, so its top (101.4 meV per formula unit) isn't counted as this route's barrier.", "In PET-MAD the free path passes through a structure 43 meV per formula unit below both polar states. The barrier that is given counts from the start, and the climb out of that structure is larger."]}, "run_times": ["tighter r²SCAN+rVV10 relaxations of the phases in our DFT code, 6 runs (96 atoms): 54 to 152 s each on 8 vCPUs (AMD EPYC, Intel Xeon).", "one route's r²SCAN+rVV10 relaxations and elastic bands in our DFT code, with starts and steps from PET-MAD, 3 runs (96 atoms): 711 to 1,362 s each on 8 vCPUs (Intel Xeon).", "a search for paths with PET-MAD, and its r²SCAN+rVV10 saddles in our DFT code, 2 runs (96 atoms): 834 to 1,021 s each on 16 vCPUs (Intel Xeon).", "r²SCAN+rVV10 single points in our DFT code, with a search for lower electronic states and Bader charges (96 atoms): 3,539 s on 8 vCPUs (Intel Xeon).", "the phases, bands and saddle relaxed again in r²SCAN, in our DFT code, with steps from PET-MAD (96 atoms): 1,960 s on 8 vCPUs (Intel Xeon).", "tighter r²SCAN relaxations of the phases in our DFT code (96 atoms): 262 s on 8 vCPUs (Intel Xeon).", "r²SCAN single points in our DFT code, with a search for lower electronic states (96 atoms): 824 s on 8 vCPUs (Intel Xeon).", "the phases, bands and saddle relaxed again in PBEsol, in our DFT code, with steps from PET-MAD (96 atoms): 1,650 s on 8 vCPUs (Intel Xeon).", "tighter PBEsol relaxations of the phases in our DFT code (96 atoms): 192 s on 8 vCPUs (Intel Xeon).", "PBEsol single points in our DFT code, with a search for lower electronic states (96 atoms): 214 s on 8 vCPUs (Intel Xeon).", "the phases, bands and saddle relaxed again in LDA, in our DFT code, with steps from PET-MAD (96 atoms): 1,320 s on 8 vCPUs (AMD EPYC).", "tighter LDA relaxations of the phases in our DFT code (96 atoms): 164 s on 8 vCPUs (Intel Xeon).", "LDA single points in our DFT code, with a search for lower electronic states (96 atoms): 739 s on 8 vCPUs (Intel Xeon).", "HSE06 single points in our DFT code, with a search for lower electronic states (96 atoms): 3,208 s on 16 vCPUs (Intel Xeon).", "r²SCAN+rVV10 single points in our DFT code, with a search for lower electronic states and Berry phases (96 atoms): 3,234 s on 8 vCPUs (Intel Xeon).", "r²SCAN single points in our DFT code, with a search for lower electronic states and Berry phases (96 atoms): 4,049 s on 8 vCPUs (Intel Xeon).", "PBEsol single points in our DFT code, with a search for lower electronic states and Berry phases (96 atoms): 1,823 s on 8 vCPUs (Intel Xeon).", "LDA single points in our DFT code, with a search for lower electronic states and Berry phases (96 atoms): 925 s on 8 vCPUs (Intel Xeon)."]}